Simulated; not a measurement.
{"property": "core-level binding energies and their shifts (XPS)", "surface": "hydroxylated bixbyite In₂O₃(111), with 3.4 bridging OH per nm²", "species": "What this step leaves on the surface.", "step": "Surface group's replacement, on hydroxylated bixbyite In₂O₃(111), with 3.4 bridging OH per nm²: CF₃COOH replaces a surface OH with O₂CCF₃, releasing H₂O", "equation": "OH* + CF₃COOH → O₂CCF₃* + H₂O", "notation": "A star marks what is bound to the surface.", "molecules": ["CF₃COOH, trifluoroacetic acid", "H₂O, water"], "structure_from": "r²SCAN+rVV10 in our DFT code relaxed it, after a search with a learned potential. In that functional the step's energy is -1.20 eV, where a negative one is downhill. That doesn't show that the step occurs, and the product may have lower forms.", "series": ["Core levels after a step on several surfaces: CF₃COOH replaces a surface OH with O₂CCF₃, releasing H₂O, changing the surface", "Core levels after a step on hydroxylated bixbyite In₂O₃(111), with 3.4 bridging OH per nm²: HY replaces a surface OH with Y, releasing H₂O, changing the molecule HY"], "slab": "The slab was cut from the bulk crystal, with 3 trilayers, of which the lowest is held. Water was split on it, at places that were sought with the learned potential PET-MAD and ranked in r²SCAN+rVV10. Its back has the same ending, which is held too. Here its cell has 79 O, 48 In, 11 H, 2 C and 3 F in all, on 1.78 nm², which makes 0.56 of the added species per nm².", "definition": "A binding energy is the energy that takes one electron out of that atom's core shell, with the other electrons relaxed and the nuclei held, as in the main line of an X-ray photoelectron spectrum (XPS). It counts from the clean face's vacuum level, with the substrate's own lines held where they are on the clean face, as spectra are aligned in practice. A measured spectrum counts from the sample's Fermi level, and so lies several eV lower, so it's the distances between the lines here, the substrate's included, that compare with one. A shift is this line less the other, so that a positive one is a higher binding energy. Its initial-state part is the change in the depth of the shell's Kohn–Sham level without a hole, and its final-state part is the rest, which is negative where the hole is better screened. Satellites, multiplets and vibrations are left out.", "method": "Plane-wave PAW DFT in VASP 6.6.1, in r²SCAN, HSE06 and PBEsol, all on that one structure, with a cutoff of 450 eV, real-space projectors, Gaussian smearing of 0.05 eV, the Γ point, and the Coulomb kernel cut off across the vacuum. The PAW files are O, In_d, H, C and F. Each energy is the difference of two self-consistent total energies, with and without the hole (ΔSCF). The hole is spherical and has no spin, and the rest of the core is frozen. The runs have no spin. The electron leaves the slab. Our own classical correction turns the thin slab, with a hole in every cell, into a thick solid with one hole. It treats the hole as a charge in a layered dielectric (after Komsa and Pasquarello, Phys. Rev. Lett. 110, 095505, 2013), whose permittivity is the slab's own answer to a field in r²SCAN. With a hole the bands' fillings are held, with few or no empty bands, so VASP's warnings of too few bands and of their order are expected. The energy is minimised until a step gains under 3 meV, or for at most 16 steps (twice, if those still gain over 30), in PBEsol from the ground state's orbitals, and then in each other functional from the last one's. That aims at the state which grows out of the ground state, though where the hole pulls an empty level down, electrons can drift into it. Charges are Bader's, from critic2, and count the hole's own. They're only a rough guide to a shift, since a hole makes its atom's basin swell, and the border between two atoms of one element moves easily. So a species' gain of Bader electrons overstates what the hole draws from the slab, most of all where its atom is bonded to the surface. A bond here is a distance within about 0.4 Å of the sum of two covalent radii.", "scale": "The calculation gives only differences, so each functional is made to match one measured line of each element, which no shift depends on: O 1s at 539.9 eV in H2O gas (as given by Ozaki et al., 2016); F 1s at 694.31 eV in HF gas (as given by Beach, 1985); C 1s at 290.84 eV in CH4 gas (as given by Wang and Chong, 2025); In 3d5/2 at 443.9 eV from the Fermi level in indium (as given by the X-Ray Data Booklet), with HSE06 made to match r²SCAN on InMe3 gas instead. ", "known_errors": "Our lab check was on OH, water and small molecules on oxides, half of them on TiO₂. r²SCAN missed 14 measured shifts between two lines of one element in one sample by 0.30 eV on average, or 11% of their mean size (HSE06 by 0.31 eV and PBEsol by 0.29 eV), and by 1.1 at most, and had the right sign in 14 of the 14 of 0.2 eV or more. It missed 4 distances between lines of unlike elements by 0.34 eV on average, or 0.16% (HSE06 by 0.26 eV and PBEsol by 0.53 eV), and by 0.5 at most. That met our own marks. It had no case like this one, with such a species on this sort of substrate, so these values' errors may be larger. The scale of In is set in a metallic crystal, and carries over to other materials less well. On such scales r²SCAN's binding energies of gases were off from measurements by -0.1 to +0.1 eV for Sn, -1.2 to -0.3 eV for Ti, -1.1 to -0.3 eV for Cr, +0.3 to +0.4 eV for Fe and +0.2 to +0.9 eV for Co (at most 0.3%), and no other element was tested. A distance between such a line and another element's has that error too, and shifts between like compounds should be surer. On the molecules by which we chose the PAW files, r²SCAN's shifts differed on average from those of all-electron PySCF, whose whole core relaxes, by 0.03 eV for O (2%; 8 molecules; 0.05 eV in the final-state part alone), 0.03 eV for F (3%; 8 molecules; 0.01 eV in the final-state part alone), 0.05 eV for C (1%; 10 molecules; 0.03 eV in the final-state part alone) and 0.04 eV for In (2%; 3 molecules; 0.08 eV in the final-state part alone). In tests on a few insulators and semiconductors, a line moved by 0.03 eV on average and 0.16 at most with the holes twice as far apart, at the same coverage (21 holes, in PBEsol); by 0.03 eV on average and 0.10 at most with a thicker slab (9 holes, in PBEsol); by 0.01 eV on average and 0.08 at most with a finer k-mesh (15 holes, in PBEsol); by 0.03 eV on average and 0.13 at most with a cutoff of 600 eV and exact projectors (9 holes, in r²SCAN). Between our thin slabs of one compound, the distance of the substrate's own lines from each other varies by up to about 0.4 eV (0.7 in SrTiO₃). No shift of a surface species from a free molecule was checked against measurements, and such a one also has the error of the face's vacuum level. The lines are for this coverage, and include the field of the species in the other cells. In three PBEsol tests outside metals, a quarter of the coverage moved a line by 0.14 to 0.37 eV, or 14 to 27% of the species' change to the vacuum level. A line also depends on its structure: bonds 0.02 Å shorter moved one molecule's Hf 4f by 0.22 eV.", "substrate": {"about": "Its own lines are of a hole on one atom near the clean slab's middle, which is only 4 Å under its outermost atoms, moved by their initial-state shifts to the mean of that element's atoms there.", "binding_energy_eV": {"In 3d5/2": {"r²SCAN": 448.24, "HSE06": 448.26, "PBEsol": 448.19}, "O 1s": {"r²SCAN": 533.87, "HSE06": 533.83, "PBEsol": 534.06}}, "standard_deviation_of_those_atoms'_levels_in_r²SCAN_eV": {"In": 0.26, "O": 0.22}, "electronic_permittivity_in_the_slab's_middle_in_r²SCAN": 4.3, "change_of_the_vacuum_level_from_the_clean_face's_in_r²SCAN_eV": 0.4}, "lines": [{"line": "O 1s", "atom": "O1", "which_is": "O in C2F3O2, bonded to C, and to In of the surface", "atoms_like_it_with_itself": 2, "bond_lengths_ang": {"C": [1.24], "surface In": [2.23]}, "height_over_the_clean_face's_outermost_heavy_atom_ang": 0.6, "binding_energy_eV": {"r²SCAN": 536.71, "HSE06": 536.68, "PBEsol": 536.67}, "shifts": [{"from": "the substrate's own line", "eV": {"r²SCAN": 2.84, "HSE06": 2.85, "PBEsol": 2.62}, "initial-state_part_in_r²SCAN_eV": 1.34, "final-state_part_in_r²SCAN_eV": 1.5}, {"from": "free CF3COOH's O bonded to C", "eV": {"r²SCAN": -2.75, "HSE06": -2.82, "PBEsol": -2.81}, "initial-state_part_in_r²SCAN_eV": -0.92, "final-state_part_in_r²SCAN_eV": -1.83}], "in_r²SCAN": {"bader_charge_without_and_with_the_hole_e": [-1.22, -0.7], "species'_gain_of_bader_electrons_with_the_hole": 0.19, "range_of_the_like_atoms'_initial-state_shifts_from_this_one_eV": [0.0, 0.17], "correction_for_the_hole's_images_already_included_eV": 1.94}}, {"line": "F 1s", "atom": "F2", "which_is": "F in C2F3O2, bonded to C", "atoms_like_it_with_itself": 3, "bond_lengths_ang": {"C": [1.33]}, "height_over_the_clean_face's_outermost_heavy_atom_ang": 2.5, "binding_energy_eV": {"r²SCAN": 692.94, "HSE06": 693.0, "PBEsol": 692.85}, "shifts": [{"from": "free CF3COOH's F bonded to C", "eV": {"r²SCAN": -1.63, "HSE06": -1.62, "PBEsol": -1.69}, "initial-state_part_in_r²SCAN_eV": -0.63, "final-state_part_in_r²SCAN_eV": -1.0}], "in_r²SCAN": {"bader_charge_without_and_with_the_hole_e": [-0.67, 0.07], "species'_gain_of_bader_electrons_with_the_hole": 0.11, "range_of_the_like_atoms'_initial-state_shifts_from_this_one_eV": [-0.01, 0.09], "correction_for_the_hole's_images_already_included_eV": 2.18}}, {"line": "C 1s", "atom": "C3", "which_is": "C in C2F3O2, bonded to 2 O and C", "atoms_like_it_with_itself": 1, "bond_lengths_ang": {"O": [1.24, 1.25], "C": [1.55]}, "height_over_the_clean_face's_outermost_heavy_atom_ang": 1.0, "doubt": "Its energy was slow to settle, probably as electrons drifted into a level that the hole pulls down. So every functional's value may include some or all of that transfer, and a measured line may be split, or lie higher. ", "binding_energy_eV": {"r²SCAN": 293.37, "HSE06": 293.79, "PBEsol": 293.17}, "shifts": [{"from": "free CF3COOH's C bonded to 2 O and C", "eV": {"r²SCAN": -3.03, "HSE06": -2.86, "PBEsol": -3.07}, "initial-state_part_in_r²SCAN_eV": -0.97, "final-state_part_in_r²SCAN_eV": -2.06}], "in_r²SCAN": {"bader_charge_without_and_with_the_hole_e": [1.82, 0.58], "species'_gain_of_bader_electrons_with_the_hole": 0.37, "correction_for_the_hole's_images_already_included_eV": 1.87}}, {"line": "C 1s", "atom": "C4", "which_is": "C in C2F3O2, bonded to 3 F and C", "atoms_like_it_with_itself": 1, "bond_lengths_ang": {"F": [1.33, 1.33, 1.37], "C": [1.55]}, "height_over_the_clean_face's_outermost_heavy_atom_ang": 1.9, "binding_energy_eV": {"r²SCAN": 296.97, "HSE06": 297.26, "PBEsol": 296.7}, "shifts": [{"from": "free CF3COOH's C bonded to 3 F and C", "eV": {"r²SCAN": -2.16, "HSE06": -2.12, "PBEsol": -2.22}, "initial-state_part_in_r²SCAN_eV": -0.84, "final-state_part_in_r²SCAN_eV": -1.32}], "in_r²SCAN": {"bader_charge_without_and_with_the_hole_e": [1.83, 0.93], "species'_gain_of_bader_electrons_with_the_hole": 0.16, "correction_for_the_hole's_images_already_included_eV": 2.1}}, {"line": "In 3d5/2", "atom": "In5", "which_is": "surface In bonded to 5 O, and to O of the species", "atoms_like_it_with_itself": 2, "bond_lengths_ang": {"O": [2.11, 2.15, 2.18, 2.19, 2.33], "species O": [2.23]}, "height_over_the_clean_face's_outermost_heavy_atom_ang": -1.4, "binding_energy_eV": {"r²SCAN": 448.45, "HSE06": 448.47, "PBEsol": 448.39}, "shifts": [{"from": "the substrate's own line", "eV": {"r²SCAN": 0.21, "HSE06": 0.21, "PBEsol": 0.2}, "initial-state_part_in_r²SCAN_eV": 0.08, "final-state_part_in_r²SCAN_eV": 0.13}], "in_r²SCAN": {"bader_charge_without_and_with_the_hole_e": [1.96, 2.4], "range_of_the_like_atoms'_initial-state_shifts_from_this_one_eV": [0.0, 0.25], "correction_for_the_hole's_images_already_included_eV": 1.71}}], "agreement_of_the_functionals": {"shifts_whose_sign_they_agree_on": 6, "shifts_whose_sign_they_disagree_on": 0, "their_mean_span": "0.11 eV, or 5% of the shifts' mean size"}, "clean_face's_top_atoms'_binding_energies_in_r²SCAN_eV": ["O bonded to H and 2 In, 0.0 Å deep: 535.39", "In bonded to 6 O, 1.2 Å deep: 448.66", "O bonded to H and 3 In, 0.3 Å deep: 536.43", "O bonded to 3 In, 0.8 Å deep: 533.67", "In bonded to 5 O, 1.3 Å deep: 448.44", "O bonded to 4 In, 2.2 Å deep: 533.57", "O bonded to 4 In, 1.9 Å deep: 534.00", "In bonded to 5 O, 1.7 Å deep: 448.78"], "structure": {"about": "In Å, with z along the outward normal. The atoms with lines are numbered, and the rest of the species and the slab's nearest atoms follow.", "cell_ang": [[14.324, 0.0, 0.0], [-7.162, 12.405, 0.0], [0.0, 0.0, 23.0]], "atoms": ["O1 0.00 0.00 0.00", "F2 2.06 -2.05 1.91", "C3 1.08 -0.53 0.32", "C4 0.95 -1.77 1.24", "In5 -0.76 0.54 -2.02", "O 2.25 -0.27 -0.05", "F 0.69 -2.84 0.42", "F -0.06 -1.68 2.10", "O -2.62 -0.34 -1.58", "O 1.17 1.22 -2.70", "O -0.90 2.65 -1.47", "O -1.04 0.53 -4.20", "In 3.05 0.66 -1.94", "O -0.38 -1.70 -2.50", "H 4.72 -0.59 -0.04", "O 4.82 -0.50 -1.00", "In 1.35 -2.86 -2.38", "O 2.86 -1.27 -2.85", "O 3.04 -3.78 -1.58", "In -2.53 -2.26 -2.38", "O 3.01 2.74 -1.35", "In 0.86 1.64 -4.78", "In 1.05 3.41 -1.84", "In -0.48 -1.45 -4.86"]}, "run_times": ["the ground state of a slab in VASP, in PBEsol and then r²SCAN and then HSE06, with its answer to a field (143 atoms): 4,054 s on 16 vCPUs (Intel Xeon).", "a core hole of a slab in VASP, in PBEsol and then r²SCAN and then HSE06, 5 runs (143 atoms): 1,976 to 4,243 s each on 16 vCPUs (AMD EPYC, Intel Xeon)."]}